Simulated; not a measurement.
{"material": "amorphous C₇₄H₂₆ at 2.630 g/cm³", "nominal_atomic_percent": {"C": 74.0, "H": 26.0}, "how_its_cells_were_made": "Learned potentials (NEPs) cooled 6 melts of about 123 atoms (starting temperature 4000 K) at 8.8 to 140 K/ps, at the stated density. Of several coolings of each, the amorphous one of lowest energy was annealed by the learned potential PET-MAD. The amorphous ones were 6 from NEP89. VASP, in r²SCAN+rVV10 without spin, then relaxed each glass's atoms at 0 K. Springs hindered gas molecules from forming while it was hot. The density is an input. So fast a quench leaves far more dangling bonds than a real film has, and the composition may really crystallise or unmix.", "cells": 6, "density": {"method": "It's an input.", "g_per_cm3": 2.63}, "pressure": {"method": "The static pressure at that density, in r²SCAN+rVV10 by our DFT code.", "known_error": "It was within 1.5 GPa of VASP's in 19 films. It depends on the quench, and isn't a prediction of a deposited film's stress.", "caution": "Some of these results are doubtful; see the notes after them.", "gpa": 16.6, "notes_on_the_results": {"caution": ["At this density the quenched network is strongly compressed, so the values below aren't those of a film that is free of stress."]}}, "thermal_conductivity": {"method": "Calculated by the harmonic theory of Allen and Feldman, in r²SCAN+rVV10 without spin, by our plane-wave PAW DFT code. That relaxed each cell's atoms again at its volume, to 0.003 eV/Å, and found its force constants by perturbation theory, at 500 eV and the k-point (¼, ¼, ¼). They were interpolated to 4×4×4 wavevectors, with the long-ranged forces of the Born charges. Those forces are left out in cells 2, 4, 5 and 6, where the filled and empty levels at that k-point, which may be a defect's, lie within 0.5 eV, and the levels there are smeared by 0.05 eV. A mode's diffusivity sums its couplings to the others by the heat flux, and we gave that sum's delta function a Gaussian's standard deviation of 2.8 to 2.9 meV, which is four spacings of the lower half of the modes. The modes have Bose–Einstein statistics, and the structure is frozen at every temperature. Anharmonicity, the long free paths of sound waves, any electrons' heat and a film's interfaces are left out.", "known_error": "It failed its check, and can read far too low. For 17 films of silicon nitride, silicon and carbon at room temperature, it gave a median 0.7 of the measured value, and 0.4 to 1.0 for eight in ten. It told them apart no better than one constant does. Hydrogenated silicon came out at a third of the measured value, and a bulk diamond-like carbon at under a tenth. Three carbon films read 0.8 to 1.5 at room temperature, and 0.4 to 0.9 at 100 K.", "numerical_tests": "In tests on ten networks' cells, more k-points moved the value at 300 K by 1% or less, and the Born charges' forces by up to 3%. Twice the atoms raised silicon's by 11%. VASP's force constants, with our own sum, agreed within about 1% in one cell.", "cautions": ["Some of these results are doubtful; see the notes after them."], "at_300_k_w_per_m_k": 1.76, "its_standard_error_over_the_cells": 0.03, "by_cell_at_300_k_w_per_m_k": {"1": 1.8, "2": 1.72, "3": 1.72, "4": 1.69, "5": 1.73, "6": 1.88}, "thermal_diffusivity_at_300_k_mm2_per_s": 0.897, "by_temperature_w_per_m_k": {"100 K": 0.421, "150 K": 0.784, "200 K": 1.15, "250 K": 1.47, "300 K": 1.76, "400 K": 2.19, "500 K": 2.48, "600 K": 2.68}, "notes_on_the_results": {"cautions": ["In cells 1, 2, 4 and 5, halving or doubling the Gaussian changes the value at 300 K by 12 to 13%.", "In every cell, halving or doubling the Gaussian changes the value at 100 K by 32 to 40%."]}}, "minimum_thermal_conductivity": {"method": "Cahill and Pohl's formula, for comparison, with the speeds of sound from Voigt's averages of VASP's r²SCAN+rVV10 elastic constants. For those a learned potential proposed how the ions follow a strain.", "known_error": "For 17 films, the value at 300 K was a median 0.75 of the measured one, and 0.55 to 1.5 for eight in ten. It told them apart no better than one constant does.", "longitudinal_and_transverse_speeds_km_per_s": [14.1, 8.42], "at_300_k_w_per_m_k": 2.0, "at_high_temperature_w_per_m_k": 5.4}, "thermodynamics": {"method": "Our harmonic sums over the same r²SCAN+rVV10 modes of our DFT code, at constant volume.", "known_error": "They weren't checked against measurements. They leave out anharmonicity, expansion, the glass transition and the configurational entropy.", "heat_capacity_j_per_g_k": {"100 K": 0.0849, "150 K": 0.214, "200 K": 0.376, "250 K": 0.557, "300 K": 0.744, "400 K": 1.1, "500 K": 1.39, "600 K": 1.62}, "vibrational_entropy_at_300_k_j_per_k_and_mole_of_atoms": 3.59, "zero_point_energy_mev_per_atom": 214.0}, "vibrations": {"method": "Our sums over the same harmonic r²SCAN+rVV10 modes and Allen–Feldman diffusivities of our DFT code, with the cells pooled. A participation ratio is 1 where all atoms share a mode's energy equally.", "known_error": "They weren't checked against measurements. In four cells of various glasses, VASP's wavenumbers agreed within about 5 cm⁻¹ (root mean square). So small a cell describes the lowest band poorly, and overstates a localised mode's participation ratio.", "columns": ["per cent of the modes", "their mean diffusivity in mm²/s", "per cent of the conductivity at 300 K", "their mean participation ratio at Γ", "per cent of the infrared intensity at Γ, by the Born charges of cells 1 and 3"], "by_wavenumber_per_cm": {"0 to 200": [1.1, 3.499, 15.5, 0.2, 0.1], "200 to 400": [7.2, 1.279, 31.4, 0.39, 1.9], "400 to 600": [11.6, 0.882, 26.4, 0.43, 7.0], "600 to 800": [13.5, 0.7, 16.5, 0.43, 13.1], "800 to 1000": [12.5, 0.501, 6.8, 0.38, 11.4], "1000 to 1200": [15.4, 0.281, 2.6, 0.34, 11.3], "1200 to 1400": [18.6, 0.129, 0.8, 0.26, 17.9], "1400 to 1600": [8.8, 0.041, 0.1, 0.1, 12.8], "1600 to 1800": [2.6, 0.013, 0.0, 0.04, 4.6], "1800 to 2000": [0.1, 0.0, 0.0, 0.02, 0.2], "2800 to 3000": [0.7, 0.001, 0.0, 0.01, 3.7], "3000 to 3200": [4.8, 0.003, 0.0, 0.01, 10.2], "3200 to 3400": [2.9, 0.001, 0.0, 0.01, 5.8], "3400 to 3600": [0.1, 0.0, 0.0, 0.01, 0.0]}}, "run_times": ["r²SCAN+rVV10 relaxation, perturbation theory with a field and Allen–Feldman sums in our DFT code, 2 runs (123 atoms): 417 to 432 s each on 16 vCPUs (AMD EPYC).", "r²SCAN+rVV10 relaxation, perturbation theory and Allen–Feldman sums in our DFT code, 4 runs (123 atoms): 368 to 396 s each on 16 vCPUs (AMD EPYC)."]}